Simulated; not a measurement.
{"formula": "Ba2Au4GaGe3", "space_group": "P-4m2", "property": "relaxed structure and formation energy", "method": {"name": "r²SCAN", "program": "our DFT code", "known_error": "On alloys and other crystals with few anions or none in our tests, it missed measured formation enthalpies by 0.05 eV per atom and volumes by 1.5% on average. Its competing phases and elements may have used any of our builds. Put on one zero, their energies agreed within 0.13 meV per atom in nine of ten, but about one magnetic run in fifty ended in another state."}, "notes": ["A learned potential took the relaxation's first steps, and DFT finished it. No distortion of lower symmetry was looked for, except any that an order of spins or orbitals brings, so the crystal may be unstable against one.", "The values with spin–orbit coupling rest on a further run, with no atom moved. All the others leave it out. In our tests on six compounds, our DFT code and VASP differed by 0.01 eV per atom on average in the coupling's effect on the formation energy.", "The hull is built from a list of measured and predicted phases of these elements, in the same method. Most of those were relaxed by a learned potential and then loosely by DFT, which in a few left the potential's cell as it was.", "In our tests the cohesive energies of 22 transition metals missed by 0.4 eV per atom on average, and a compound carries its elements' errors in proportion.", "The states at the Fermi level are averaged over about 0.1 eV.", "A label such as Au1 counts that element's sites, in the structure's order.", "The formation energy is relative to bcc Ba, fcc Au, α-Ga and diamond Ge.", "Our list of phases has no other structure of this formula, so none was compared."], "values": {"formation_energy_eV_per_atom": -0.556, "energy_above_hull_meV_per_atom": 6, "cohesive_energy_eV_per_atom": 3.78, "band_gap_eV": 0.0, "states_at_fermi_level_per_eV_per_atom": 0.43, "unenhanced_sommerfeld_coefficient_mJ_per_K2_per_mol_of_atoms": 1.0, "density_g_per_cm3": 9.88, "volume_Å3_per_atom": 22.69, "magnetic_order": "none", "formation_energy_with_spin_orbit_eV_per_atom": -0.572, "band_gap_with_spin_orbit_eV": 0.0, "states_at_fermi_level_with_spin_orbit_per_eV_per_atom": 0.43, "dimensions_of_bonding": 3, "is_polar": false, "nearest_neighbours_Å": {"Au–Ge": 2.65, "Au–Ga": 2.66, "Ba–Au": 3.51}, "neighbours": {"Ba": "8 Au (4 at 3.51 and 4 at 3.54 Å), 6 Ge (4 at 3.51 and 2 at 3.54 Å) and 2 Ga at 3.54 Å [1 more Ge at 3.99 Å]", "Au1 and Au2": "4 Ge at 2.68 Å, 4 Au at 3.27 Å and 4 Ba at 3.51 Å", "Au3": "3 Ge (1 at 2.65 and 2 at 2.66 Å), 2 Ga at 2.66 Å and 4 Ba at 3.54 Å", "Ga": "4 Au at 2.66 Å, 4 Ge at 3.27 Å and 4 Ba at 3.54 Å", "Ge1": "4 Au at 2.66 Å, 4 Ga at 3.27 Å and 4 Ba at 3.54 Å", "Ge2": "5 Au (1 at 2.65 and 4 at 2.68 Å) and 4 Ba at 3.51 Å [1 more Ba at 3.99 Å]"}, "lowest_mixture_of_other_formulas": [{"formula": "BaAu3Ge", "space_group": "P4/nmm", "share_of_atoms": 0.335, "formation_energy_eV_per_atom": -0.582, "structure_is_by_analogy": true}, {"formula": "BaAu3Ga2", "space_group": "Cmcm", "share_of_atoms": 0.3, "formation_energy_eV_per_atom": -0.591, "structure_is_from": "Alexandria"}, {"formula": "Ba4Au3Ge20", "space_group": "Pm-3n", "share_of_atoms": 0.209, "formation_energy_eV_per_atom": -0.365, "structure_is_from": "the Materials Project"}, {"formula": "Ba2AuGe3", "space_group": "Fmmm", "share_of_atoms": 0.156, "formation_energy_eV_per_atom": -0.731, "structure_is_from": "OQMD"}], "energy_above_that_mixture_meV_per_atom": 6}, "structure": {"cell": {"a": 4.619, "c": 10.633}, "sites": [["Ba", "2g", 0, 0.5, 0.2482], ["Au", "1a", 0, 0, 0], ["Au", "1b", 0.5, 0.5, 0], ["Au", "2g", 0, 0.5, 0.6232], ["Ga", "1c", 0.5, 0.5, 0.5], ["Ge", "1d", 0, 0, 0.5], ["Ge", "2g", 0, 0.5, 0.8727]], "relaxed_in": "r²SCAN", "before_relaxation": {"source": "a calculated one from the Alexandria database", "space_group": "P-4m2", "cell": {"a": 4.662, "c": 10.823}, "sites": [["Ba", "2g", 0, 0.5, 0.2471], ["Au", "1a", 0, 0, 0], ["Au", "1b", 0.5, 0.5, 0], ["Au", "2g", 0, 0.5, 0.6257], ["Ga", "1c", 0.5, 0.5, 0.5], ["Ge", "1d", 0, 0, 0.5], ["Ge", "2g", 0, 0.5, 0.8734]]}}, "notes_on_the_results": {"notes": ["The relaxed crystal is itself among the listed phases, one from Alexandria.", "No lower state came from starting with parallel or opposed spins."]}, "run_times": {"relaxation_and_ground_state": ["The learned potential PET-MAD, first guess at the structure, which DFT may not use (10 atoms): 18 s on 4 vCPUs (AMD EPYC).", "Our DFT code, r²SCAN single point, 10 runs: from 24 s (10 atoms, 144 k-points, light settings) to 1.9 min (20 atoms, 72 k-points, spin-polarised, light settings) on 4 vCPUs (Intel Xeon), summing to 9.4 min.", "Our DFT code, r²SCAN single point (20 atoms, 72 k-points, spin-polarised, light settings): 40 s on 16 vCPUs (Intel Xeon).", "Our DFT code, r²SCAN relaxation (10 atoms, 192 k-points, 5 steps): 12 s on 16 vCPUs (Intel Xeon).", "Our DFT code, r²SCAN single point with band energies (10 atoms, 196 k-points, bands at 121 k-points): 34 s on 16 vCPUs (Intel Xeon).", "Our DFT code, r²SCAN single point with density of states (10 atoms, 147 k-points, 1,176-point k-mesh for the density of states): 34 s on 16 vCPUs (Intel Xeon).", "Our DFT code, r²SCAN+SOC single point with density of states (10 atoms, 147 k-points, 1,176-point k-mesh for the density of states): 81 s on 16 vCPUs (Intel Xeon).", "Together these used 92 vCPU-minutes."]}}